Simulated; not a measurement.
{"formula": "Mn2GeTe2F2", "space_group": "P-4m2", "property": "a calculation that gave no result", "of": {"calculation": "magnetocrystalline anisotropy", "settings": {"functional": "r2SCAN", "self-consistent": false}}, "method": {"name": "magnetocrystalline anisotropy, for the crystal as relaxed in r²SCAN", "program": "dft"}, "notes": ["The remaining notes are on the crystal's structure and ground state.", "With spin–orbit coupling a gap in r²SCAN is usually too narrow, so it needn't be nearer the real one than the gap without.", "r²SCAN can choose the wrong magnetic order, or give one to a crystal that really has none."], "caution": "The crystal's structure or ground state is in some doubt; see the notes after the results.", "structure": {"cell": {"a": 3.82, "c": 9.707}, "sites": [["Mn", "2g", 0, 0.5, 0.3731], ["Ge", "1a", 0, 0, 0], ["Te", "2g", 0, 0.5, 0.7846], ["F", "1c", 0.5, 0.5, 0.5], ["F", "1d", 0, 0, 0.5]], "relaxed_in": "r²SCAN", "starting_structure": "a calculated one from the Open Quantum Materials Database"}, "ground_state": {"method": "r²SCAN", "program": "dft", "energy_above_hull_meV_per_atom": 260, "magnetic_order": "antiferromagnetic"}, "notes_on_the_results": {"notes": ["The anisotropy is not settled, since spin–orbit coupling cants the spins or mixes the levels too strongly for second variation to hold. Second variation gives K = −10966.81 MJ/m³, which isn't given as a value. Spin–orbit coupling is added to the collinear state by second variation. In r²SCAN the spin moments within atomic spheres are Mn ±4.27; F1 ±0.08 and 0.00 μB. Without spin–orbit coupling, and on a rough k-mesh, the gap is about 0.4 eV. The finest k-mesh has 864 points, with 299 empty bands and a smearing of 0.05 eV.", "The remaining notes are on the crystal's structure and ground state.", "The ground state's band edges weren't searched for again with spin–orbit coupling, so its gap with that may be too wide.", "Without a U, the gap in r²SCAN of a compound with moments on an open d shell can be several times too narrow."]}, "run_times": {"this_calculation": ["r²SCAN single point with force-theorem magnetic anisotropy, 3 runs (28 atoms, 32 k-points, spin-polarised): from 2.5 min to 18 min (864-point k-mesh for the non-self-consistent bands) on 16 vCPUs (AMD EPYC), summing to 29 min.", "pymatgen, Ewald sums of magnetic dipoles: 1 s on 4 vCPUs (Intel Xeon).", "Together these used 7.8 vCPU-hours."]}}